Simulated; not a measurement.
{"film": "amorphous In–Ga–Zn oxide (In:Ga:Zn = 2:3:1)", "defect": "one added H", "method": "Plane-wave PAW DFT in VASP 6.6.1, with the potentials In_d, Ga_d_GW, Zn, O and H, at 450 eV, in a periodic amorphous cell of about 72 metal atoms, made self-consistent at the one k-point (¼, ¼, ¼). Each run begins with a rough one in PBEsol, which in a charged cell gives a BRMIX warning, as it starts from neutral atoms. Every run is a single point at a structure that r²SCAN relaxed in our DFT code, in a cell that a learned potential had quenched. A defect's structure is a minimum from a search about one site. It needn't be the lowest there, nor its charge the stable one. The cell has one defect for about 100 O, and a uniform background cancels any charge. Its O are matched to the perfect film's by the least movement, which also names any vacant site, and a distance from the defect is from the nearest of that site and its H. The O K edge is the absorption of X-rays by one O's 1s electron, in the dipole approximation, as the mean of three polarisations. The cell is made self-consistent, without spin, with a whole 1s electron or half of one taken from that O and from the cell, in the meta-GGA r²SCAN or LAK. With that density held, the empty levels are found at four special k-points. A line's energy is its level, plus the cost in total energy of the whole hole in the same functional, plus one constant for each method, which puts crystalline ZnO's highest peak at 537.6 eV, the median of seven published spectra, which span 1.1 eV. Lines are Gaussians, 1 eV wide at half height, and there are no vibrations or excitations of a second electron. Everything is for 528 to 548 eV. The edge is where the cross-section first reaches 0.25 Mb, the mean energy is weighted by it, and a peak is a maximum that stands out by 3% of the highest. An initial-state shift is the depth of r²SCAN's 1s level with no hole, less the mean in the perfect cell. For that, the levels of the half of the atoms that lie furthest from the defect are aligned with the perfect cell's. The O is the hydroxyl's, or at a vacancy the one within 4 Å whose level the vacancy changes most, up or down. It's compared with the O at the same site of the perfect film. A film's spectrum would be the mean over all its O. The initial-state shifts aren't corrected for the charged defect's periodic images or background. In, Ga and Zn count as bonded to O within 2.65, 2.35 and 2.5 Å, and to H within 2.45, 2.2 and 2.25, and H to O within 1.3.", "film's_making": "The film is modelled by 8 cubic, periodic and stoichiometric cells of 174 atoms, with no surface and no hydrogen of their own. A learned potential cooled each from a melt, at 10 K/ps from 1,900 to 700 K, at no pressure. r²SCAN relaxed the cells to zero pressure, though a cube keeps a shear stress of about 1 GPa, and aged them: it put a vacancy (neutral, and +2) or a proton at each O, or a hydride beside each metal atom, relaxed, undid that and relaxed again, and kept any form that was over 0.04 eV lower with no O–O or metal–metal bond. A wider search can still find lower ones. A sputtered or ALD film isn't made so, and its structure may differ.", "known_errors": "At three sites in r²SCAN with a whole hole, a 3×3×3 mesh in place of the four k-points changed the cross-section by 1% on average, and moved the edge and peaks by at most 0.1 eV, though a faint peak can come or go. No larger cell was tried, and no second code has repeated a spectrum.", "lab_check": "Six measured peaks of crystalline β-Ga₂O₃, In₂O₃ and Mg(OH)₂ were compared with our nearest ones. On the scale that we had fixed beforehand, from the highest peaks of ZnO and MgO, r²SCAN's with a whole hole were 1.0 eV off on average, or 30% of the peaks' spacing, which misses our bar of 15%. That matched different peaks of MgO, so after seeing the spectra we set the scale here on ZnO alone. On it the miss is 0.5 eV (15%) with a whole hole in either functional, which is no fresh test. Half a hole does as well on the oxides, but gives no separate first peak in the hydroxide. The heights weren't checked, and we found no measured spectrum of a film like these or of a defect.", "series": "O K edges: added H atoms in amorphous In–Ga–Zn oxide (In:Ga:Zn = 2:3:1)", "cell": {"name": "cell 6, site 72, from a later search", "atoms_with_no_defect": "In24 Ga36 Zn12 O102", "side_Å": 13.13, "film's_density_g/cm³": 5.81}, "charge": "+1", "hydrogen_is": "a hydroxyl", "atoms_within_4_Å_of_the_defect_or_described_below,_by_their_numbers_in_this_cell,_xyz_in_Å": "H 174: 0.00 0.00 0.00; O 150: -0.34 0.67 0.62; Ga 46: 1.08 1.46 1.59; O 107: -1.73 0.48 -1.66; Ga 27: -1.16 2.02 -0.77; O 125: 0.98 0.21 -2.25; O 112: 2.32 -1.72 -0.32; O 79: 2.57 1.39 0.53; O 74: 0.48 2.83 -1.24; Ga 56: 2.20 -1.10 -2.07; Ga 47: -2.13 -0.36 2.41; In 14: 2.37 1.87 -1.72; O 166: -3.24 -0.83 1.02; O 72: 1.34 0.67 3.22; In 3: -3.38 -0.50 -1.05; In 22: -0.61 0.35 -3.51; O 144: -2.00 1.46 2.66; Ga 32: 3.66 -0.29 0.06; O 117: 0.43 3.13 1.89; O 115: -0.91 -1.45 3.30; O 83: -2.16 3.15 0.29; O 154: 3.59 0.15 -1.76", "about_this_form": ["The film doesn't go back once this defect is undone, so its changes include a lasting rearrangement."], "O": "atom 150", "is": "a hydroxyl's O", "neighbours_(and_how_many_O_each_metal_has)": "Ga at 1.89 Å (4 O), Ga at 2.11 Å (5 O); H at 0.971 Å", "from_the_defect_Å": 0.97, "in_the_perfect_film": "Ga at 1.85 Å (4 O), Ga at 1.88 Å (4 O), Ga at 2.00 Å (5 O)", "moved_from_there_Å": 0.22, "initial-state_shift_in_r²SCAN_eV": 1.02, "of_which_the_change_from_the_perfect_film_eV": 1.03, "absorption_in_the_perfect_film": {"cross-section_in_Mb_at_every_0.5_eV_from_528_eV": {"r²SCAN, whole hole": "0.00 0.00 0.00 0.00 0.00 0.00 0.01 0.04 0.11 0.23 0.37 0.51 0.71 0.98 1.17 1.11 0.97 0.93 0.93 0.98 1.01 0.95 0.79 0.68 0.60 0.57 0.57 0.55 0.47 0.38 0.35 0.34 0.33 0.33 0.29 0.25 0.23 0.21 0.23 0.26 0.30", "r²SCAN, half a hole": "0.00 0.00 0.00 0.00 0.00 0.01 0.03 0.07 0.13 0.21 0.28 0.37 0.50 0.69 0.93 1.05 1.03 1.03 1.06 1.13 1.24 1.22 1.11 1.02 0.87 0.83 0.84 0.76 0.63 0.52 0.48 0.44 0.43 0.40 0.35 0.31 0.27 0.26 0.29 0.32 0.36", "LAK, whole hole": "0.00 0.00 0.00 0.00 0.00 0.00 0.02 0.05 0.12 0.24 0.37 0.51 0.70 0.94 1.10 1.13 1.01 0.90 0.90 0.95 0.93 0.86 0.74 0.65 0.58 0.55 0.54 0.53 0.48 0.40 0.36 0.33 0.31 0.31 0.26 0.24 0.23 0.22 0.24 0.27 0.30"}, "peaks_in_eV_(and_Mb)": {"r²SCAN, whole hole": "535.1 (1.17), 538.0 (1.01)", "r²SCAN, half a hole": "538.2 (1.26)", "LAK, whole hole": "535.3 (1.14), 537.6 (0.95)"}, "edge_eV": {"r²SCAN, whole hole": 532.59, "r²SCAN, half a hole": 532.82, "LAK, whole hole": 532.54}, "mean_energy_eV": {"r²SCAN, whole hole": 538.53, "r²SCAN, half a hole": 539.08, "LAK, whole hole": 538.51}}, "absorption_with_the_defect": {"cross-section_in_Mb_at_every_0.5_eV_from_528_eV": {"r²SCAN, whole hole": "0.00 0.00 0.00 0.00 0.00 0.00 0.00 0.00 0.00 0.01 0.03 0.10 0.24 0.47 0.75 1.20 1.65 1.92 1.63 1.05 0.88 0.93 0.87 0.76 0.68 0.59 0.46 0.39 0.41 0.41 0.43 0.44 0.40 0.36 0.35 0.35 0.35 0.34 0.36 0.39 0.40", "r²SCAN, half a hole": "0.00 0.00 0.00 0.00 0.00 0.00 0.00 0.00 0.00 0.01 0.04 0.09 0.16 0.24 0.35 0.52 0.82 1.17 1.40 1.34 1.32 1.36 1.39 1.31 1.12 0.88 0.70 0.62 0.57 0.57 0.59 0.56 0.49 0.44 0.42 0.42 0.39 0.37 0.40 0.44 0.46", "LAK, whole hole": "0.00 0.00 0.00 0.00 0.00 0.00 0.00 0.00 0.00 0.01 0.05 0.14 0.31 0.58 0.90 1.25 1.53 1.65 1.42 1.06 0.97 0.93 0.79 0.67 0.61 0.56 0.46 0.39 0.39 0.41 0.43 0.47 0.44 0.38 0.35 0.34 0.33 0.33 0.35 0.38 0.39"}, "peaks_in_eV_(and_Mb)": {"r²SCAN, whole hole": "536.5 (1.92)", "r²SCAN, half a hole": "537.1 (1.41), 539.0 (1.39)", "LAK, whole hole": "536.4 (1.65), 543.5 (0.47)"}, "edge_eV": {"r²SCAN, whole hole": 534.02, "r²SCAN, half a hole": 534.56, "LAK, whole hole": 533.86}, "mean_energy_eV": {"r²SCAN, whole hole": 539.23, "r²SCAN, half a hole": 540.03, "LAK, whole hole": 539.19}}, "change_from_the_perfect_film_eV": {"edge": {"r²SCAN, whole hole": 1.43, "r²SCAN, half a hole": 1.74, "LAK, whole hole": 1.31}, "mean energy": {"r²SCAN, whole hole": 0.7, "r²SCAN, half a hole": 0.94, "LAK, whole hole": 0.67}}, "run_times": ["r²SCAN ground state, with core levels and field gradients, in VASP, 2 runs (174 to 175 atoms): 623 to 869 s each on 16 vCPUs (AMD EPYC, Intel Xeon).", "r²SCAN single point with a core hole, and its absorption at that density, in VASP, 2 runs (174 to 175 atoms): 1,764 to 3,098 s each on 16 vCPUs (AMD EPYC, Intel Xeon).", "r²SCAN single point with half a core hole, and its absorption at that density, in VASP, 2 runs (174 to 175 atoms): 2,602 to 3,169 s each on 16 vCPUs (AMD EPYC).", "LAK single point with a core hole, and its absorption at that density, in VASP, 2 runs (174 to 175 atoms): 1,988 to 2,630 s each on 16 vCPUs (Intel Xeon).", "LAK ground state, with core levels and field gradients, in VASP, 2 runs (174 to 175 atoms): 777 to 1,149 s each on 16 vCPUs (AMD EPYC, Intel Xeon)."]}